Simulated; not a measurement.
{"material": "amorphous SiO₂/largely crystalline HfO₂ with an oxide layer of 75% B and 25% La", "family": "dipole layers between amorphous silica and largely crystalline hafnia", "design": {"dopant": "B", "codopant": "La", "share": 25}, "added_cations_1e14_per_cm2": {"B": 5.44, "La": 1.81}, "method": "Learned potentials made this structure. NEP89 quenched the two films, and PET-MAD relaxed them, and then, with every mass set to 25 u, melted the middle of the stack at 5000 K, held it at 3200 K for 4.5 ps, cooled it to 1400 K in 9 ps and then to 100 K, and relaxed it. r²SCAN at 500 eV (PAW, Γ point, dipole correction) then relaxed it for up to 12 steps, towards 0.12 eV/Å. Atoms tagged 0 stayed where the potentials put them, and those tagged 2 moved as one body. The undoped stacks' and crystalline oxides' values were calculated beforehand in the DFT code, with the same PAW files. A threshold shift is the vacuum step of a blank, which is the same stack with a layer of HfO₂, less this stack's.", "check_against_measurements": "This method missed its check: for six elements, differences between mean shifts were 0.32 V off, where 0.25 was allowed and predicting no change gives 0.44. That supports a large change's direction, and not its size. The other quantities are unchecked.", "limits": "There is no silicon channel, gate metal or fixed charge, and the layer was put at the interface by hand. The potentials have no explicit long-range electrostatics. PET-MAD's energies favour large dipoles more than r²SCAN's do, so it probably exaggerates differences between layers. The slab's free faces can set its gap. The melt's height is fixed by an assumed volume for each oxide, which the added thickness mostly repeats.", "note": "This is one small glass. Its step scatters from glass to glass by 0.6 to 1.2 V, depending on the layer, so only the mean of many is a prediction. A state's shares are as the DFT code divides it among the atoms, and another division would give other shares.", "zero_of_the_shifts": "The blank only adds HfO₂ to HfO₂, which should shift nothing, yet its vacuum step lies 0.26 ± 0.05 V from that of the stack with no layer, for an unknown cause. So the zero of these shifts is unsure by about that much, and those from the blank were mostly more negative than the measured ones.", "threshold_shift_of_all_cells_V": {"mean": -0.348, "standard_error": 0.078, "cells": 126, "mean_from_the_stack_with_no_layer": -0.085}, "r2SCAN": {"vacuum_step_hafnia_less_silica_eV": -1.194, "slab_gap_eV": 4.127, "highest_filled_state_shares": {"O": 0.94, "Si": 0.0, "Hf": 0.06, "B": 0.0, "La": 0.0}, "lowest_empty_state_shares": {"O": 0.39, "Si": 0.0, "Hf": 0.6, "B": 0.0, "La": 0.01}, "threshold_shift_V": -0.398, "largest_force_left_eV_per_angstrom": 0.043, "dopants": {"B": {"effective_coordination_number": 2.97, "oxygen_bond_angstrom": 1.375, "share_of_its_oxygens_on_Si": 0.0, "share_of_its_oxygens_on_Hf": 0.75}, "La": {"effective_coordination_number": 5.19, "oxygen_bond_angstrom": 2.434, "share_of_its_oxygens_on_Si": 0.4, "share_of_its_oxygens_on_Hf": 0.4}}, "Si_O_Si_bridges": 47, "oxygens_on_one_Si": 2, "O_O_bonds": 0}, "structure_from_the_learned_potentials": {"cell_angstrom": [10.5, 10.5, 29.0], "elements": "O O O Si O Si O Si O O O Si Si O Si O Si O O Si O O O Si Si O O O Si Si O Si O Si O Si O Si O Si O O Si O Si O O O O Si O O O O O O O O O O Si O Si O Si O O O O O Si O O O O O Hf O Hf Hf Hf Hf O O O O Hf O O Hf O O Hf O O Hf O O Hf O O O Hf O O O O Hf O Hf Hf O O O Hf O Hf O Hf O Hf O O Hf O O O O O O O O O O Hf Hf O Hf O Hf O O Hf O O B O O O B O O O B O B B O O O O La La B", "tags": "00010110010111000001011011011100011010101001101101001010110000110101000111112111221121212222221222112111212122122211121211122221211211212212211211111111111111111111", "positions_angstrom": [[5.747, 2.725, 7.732], [1.735, 3.892, 5.763], [0.318, 4.396, 7.909], [6.311, 3.015, 9.198], [6.294, 5.914, 7.592], [4.838, 3.656, 11.698], [1.5, 3.875, 10.151], [0.259, 4.372, 6.282], [9.318, 0.576, 5.501], [8.26, 5.427, 12.256], [5.131, 6.697, 5.496], [0.419, 8.644, 12.002], [0.672, 5.015, 9.339], [0.755, 2.162, 12.064], [8.843, 1.992, 6.161], [10.344, 5.91, 5.879], [7.461, 5.685, 8.694], [9.013, 8.357, 6.141], [1.593, 8.544, 7.865], [5.769, 8.994, 11.822], [6.5, 4.325, 5.541], [5.472, 8.985, 10.203], [10.225, 10.128, 12.289], [5.953, 2.95, 6.142], [1.627, 7.959, 9.364], [6.534, 7.591, 12.23], [3.918, 0.04, 8.728], [9.884, 5.422, 10.254], [9.831, 5.735, 11.863], [4.248, 8.952, 9.123], [9.634, 3.344, 5.672], [9.035, 6.769, 6.343], [1.346, 0.962, 8.534], [1.54, 3.586, 11.746], [5.773, 2.364, 12.321], [6.416, 5.857, 5.962], [0.542, 8.601, 10.358], [2.049, 9.017, 6.383], [6.898, 1.73, 10.015], [10.226, 0.905, 8.564], [7.023, 6.345, 10.093], [4.352, 7.884, 7.834], [3.193, 3.701, 6.491], [1.557, 6.353, 9.217], [6.862, 6.085, 11.694], [0.735, 9.336, 5.525], [3.048, 8.355, 10.018], [5.62, 5.053, 12.094], [9.304, 1.963, 7.73], [7.005, 1.438, 11.605], [8.743, 6.346, 7.916], [9.842, 10.011, 7.838], [0.58, 4.772, 12.441], [4.4, 3.028, 5.578], [6.693, 10.392, 12.052], [3.531, 5.275, 6.972], [5.04, 3.534, 10.088], [3.21, 3.593, 12.092], [7.236, 1.981, 5.826], [2.794, 10.474, 6.49], [9.833, 9.723, 6.238], [7.792, 6.409, 5.388], [10.004, 1.13, 11.699], [8.517, 1.715, 12.182], [3.943, 6.858, 6.598], [9.822, 1.034, 10.102], [7.516, 4.09, 9.011], [10.005, 7.292, 12.27], [2.828, 7.73, 5.785], [3.059, 2.506, 7.613], [2.815, 0.906, 7.843], [4.671, 9.222, 12.971], [0.341, 8.441, 18.408], [2.129, 0.089, 19.852], [3.126, 5.163, 18.586], [3.787, 2.412, 14.838], [0.441, 5.595, 23.182], [6.579, 1.971, 15.878], [9.497, 4.086, 18.005], [0.62, 1.422, 19.507], [2.192, 8.26, 22.077], [7.44, 5.596, 23.182], [1.624, 1.848, 15.626], [1.722, 8.479, 12.89], [7.442, 6.848, 21.598], [4.201, 10.426, 18.282], [9.19, 8.259, 22.08], [2.177, 4.644, 16.506], [7.439, 4.124, 21.794], [5.688, 3.008, 22.084], [0.44, 9.374, 21.794], [9.189, 4.448, 23.609], [7.442, 0.343, 23.188], [7.438, 1.597, 21.606], [7.079, 10.48, 18.304], [0.44, 0.342, 23.188], [5.695, 9.696, 23.609], [2.19, 4.446, 23.612], [4.172, 6.548, 19.474], [2.15, 2.722, 19.931], [7.443, 9.377, 21.791], [5.737, 5.458, 20.112], [7.223, 6.614, 19.51], [5.717, 2.266, 19.889], [5.685, 1.64, 23.56], [1.504, 8.635, 16.189], [2.189, 6.888, 23.55], [0.23, 6.853, 19.56], [5.69, 6.891, 23.552], [3.939, 5.596, 23.18], [4.021, 3.934, 16.167], [3.937, 4.122, 21.792], [9.188, 9.694, 23.612], [9.192, 1.638, 23.56], [2.261, 9.24, 18.296], [9.028, 8.016, 19.99], [6.122, 6.563, 16.001], [2.188, 1.636, 23.563], [8.946, 9.306, 18.182], [5.688, 4.45, 23.606], [3.846, 1.633, 19.345], [5.706, 8.174, 19.914], [1.32, 0.545, 17.614], [2.188, 3.005, 22.087], [0.44, 6.847, 21.597], [3.941, 6.848, 21.597], [2.193, 9.694, 23.607], [3.96, 2.68, 17.665], [9.193, 6.889, 23.554], [9.347, 0.374, 19.404], [2.188, 7.694, 19.916], [0.44, 1.596, 21.605], [7.558, 7.931, 17.838], [4.426, 5.912, 15.232], [9.188, 3.008, 22.086], [5.609, 8.967, 17.959], [3.937, 1.597, 21.605], [5.693, 8.26, 22.078], [8.967, 5.579, 19.252], [3.942, 0.343, 23.187], [3.945, 9.376, 21.794], [9.276, 2.86, 19.856], [7.578, 1.626, 19.404], [0.44, 4.122, 21.795], [7.684, 2.983, 17.751], [0.135, 8.411, 16.066], [3.746, 7.966, 17.92], [5.701, 6.52, 17.923], [9.202, 5.108, 16.384], [1.056, 1.621, 16.834], [5.585, 8.616, 15.906], [3.302, 0.131, 15.118], [6.127, 4.256, 16.375], [6.794, 3.062, 16.626], [9.681, 9.37, 16.332], [2.871, 1.411, 15.198], [9.109, 6.321, 15.728], [0.787, 5.239, 18.372], [0.24, 2.508, 17.533], [10.242, 7.119, 15.714], [7.918, 6.635, 15.156], [3.124, 8.124, 14.575], [5.522, 0.475, 14.583], [2.04, 5.003, 17.791]]}, "structure_after_r2SCAN": {"cell_angstrom": [10.5, 10.5, 29.0], "elements": "O O O Si O Si O Si O O O Si Si O Si O Si O O Si O O O Si Si O O O Si Si O Si O Si O Si O Si O Si O O Si O Si O O O O Si O O O O O O O O O O Si O Si O Si O O O O O Si O O O O O Hf O Hf Hf Hf Hf O O O O Hf O O Hf O O Hf O O Hf O O Hf O O O Hf O O O O Hf O Hf Hf O O O Hf O Hf O Hf O Hf O O Hf O O O O O O O O O O Hf Hf O Hf O Hf O O Hf O O B O O O B O O O B O B B O O O O La La B", "tags": "00010110010111000001011011011100011010101001101101001010110000110101000111112111221121212222221222112111212122122211121211122221211211212212211211111111111111111111", "positions_angstrom": [[5.747, 2.725, 7.732], [1.735, 3.892, 5.763], [0.318, 4.396, 7.909], [6.304, 3.029, 9.191], [6.294, 5.914, 7.592], [4.807, 3.691, 11.659], [1.45, 3.867, 10.14], [0.259, 4.372, 6.282], [9.318, 0.576, 5.501], [8.216, 5.436, 12.248], [5.131, 6.697, 5.496], [0.329, 8.667, 11.928], [0.639, 5.021, 9.342], [0.735, 2.172, 12.062], [8.843, 1.992, 6.161], [10.344, 5.91, 5.879], [7.461, 5.685, 8.694], [9.013, 8.357, 6.141], [1.593, 8.544, 7.865], [5.75, 9.036, 11.783], [6.5, 4.325, 5.541], [5.476, 8.99, 10.165], [10.147, 10.142, 12.262], [5.953, 2.95, 6.142], [1.606, 7.967, 9.364], [6.485, 7.622, 12.206], [3.918, 0.04, 8.728], [9.832, 5.413, 10.231], [9.781, 5.744, 11.836], [4.236, 8.952, 9.116], [9.634, 3.344, 5.672], [9.035, 6.769, 6.343], [1.346, 0.962, 8.534], [1.502, 3.602, 11.734], [5.754, 2.387, 12.261], [6.416, 5.857, 5.962], [0.482, 8.639, 10.29], [2.049, 9.017, 6.383], [6.884, 1.73, 9.976], [10.226, 0.905, 8.564], [7.015, 6.356, 10.083], [4.352, 7.884, 7.834], [3.193, 3.701, 6.491], [1.526, 6.36, 9.24], [6.83, 6.115, 11.684], [0.735, 9.336, 5.525], [3.031, 8.357, 10.008], [5.584, 5.08, 12.069], [9.304, 1.963, 7.73], [7.002, 1.458, 11.561], [8.743, 6.346, 7.916], [9.842, 10.011, 7.838], [0.541, 4.795, 12.411], [4.4, 3.028, 5.578], [6.705, 10.416, 11.996], [3.531, 5.275, 6.972], [5.032, 3.567, 10.056], [3.181, 3.625, 12.028], [7.236, 1.981, 5.826], [2.794, 10.474, 6.49], [9.833, 9.723, 6.238], [7.792, 6.409, 5.388], [9.977, 1.156, 11.692], [8.497, 1.769, 12.148], [3.943, 6.858, 6.598], [9.817, 1.055, 10.094], [7.516, 4.09, 9.011], [9.923, 7.315, 12.194], [2.828, 7.73, 5.785], [3.059, 2.506, 7.613], [2.815, 0.906, 7.843], [4.609, 9.338, 12.856], [0.121, 8.77, 18.165], [1.904, 0.418, 19.606], [2.924, 5.486, 18.312], [3.659, 2.731, 14.642], [0.224, 5.926, 22.913], [6.448, 2.288, 15.627], [9.31, 4.422, 17.73], [0.415, 1.767, 19.243], [1.975, 8.59, 21.809], [7.223, 5.927, 22.913], [1.472, 2.19, 15.369], [1.658, 8.487, 12.758], [7.224, 7.179, 21.33], [3.999, 10.758, 18.046], [8.973, 8.59, 21.812], [2.003, 5.016, 16.215], [7.221, 4.455, 21.526], [5.47, 3.339, 21.815], [0.222, 9.705, 21.526], [8.972, 4.779, 23.341], [7.224, 0.674, 22.919], [7.221, 1.928, 21.338], [6.864, 10.805, 18.074], [0.223, 0.673, 22.92], [5.478, 10.027, 23.341], [1.973, 4.777, 23.343], [3.953, 6.867, 19.212], [1.941, 3.062, 19.66], [7.226, 9.708, 21.522], [5.514, 5.777, 19.862], [7.007, 6.922, 19.257], [5.511, 2.594, 19.621], [5.468, 1.971, 23.292], [1.29, 9.016, 15.989], [1.971, 7.219, 23.281], [0.022, 7.182, 19.295], [5.473, 7.222, 23.283], [3.722, 5.926, 22.911], [3.861, 4.277, 15.939], [3.72, 4.453, 21.523], [8.971, 10.025, 23.344], [8.975, 1.969, 23.292], [2.043, 9.578, 18.039], [8.807, 8.347, 19.723], [5.996, 6.888, 15.785], [1.97, 1.967, 23.294], [8.722, 9.632, 17.949], [5.47, 4.781, 23.337], [3.641, 1.968, 19.093], [5.494, 8.492, 19.654], [1.15, 0.907, 17.365], [1.971, 3.336, 21.818], [0.223, 7.178, 21.328], [3.723, 7.179, 21.328], [1.976, 10.024, 23.339], [3.768, 3.022, 17.422], [8.975, 7.22, 23.285], [9.14, 0.723, 19.131], [1.978, 8.014, 19.644], [0.223, 1.926, 21.336], [7.34, 8.244, 17.579], [4.291, 6.26, 15.019], [8.971, 3.338, 21.817], [5.396, 9.296, 17.733], [3.72, 1.927, 21.336], [5.476, 8.59, 21.809], [8.762, 5.913, 18.97], [3.725, 0.674, 22.919], [3.728, 9.706, 21.525], [9.079, 3.201, 19.592], [7.377, 1.969, 19.142], [0.223, 4.453, 21.526], [7.506, 3.322, 17.494], [-0.066, 8.762, 15.837], [3.534, 8.304, 17.642], [5.486, 6.831, 17.685], [9.04, 5.438, 16.104], [0.892, 1.976, 16.573], [5.413, 8.929, 15.688], [3.143, 0.452, 14.877], [5.972, 4.582, 16.113], [6.634, 3.387, 16.364], [9.455, 9.697, 16.102], [2.727, 1.736, 14.966], [8.957, 6.661, 15.462], [0.592, 5.579, 18.095], [0.063, 2.866, 17.252], [10.087, 7.463, 15.468], [7.77, 6.988, 14.896], [3.005, 8.364, 14.505], [5.394, 0.72, 14.41], [1.841, 5.346, 17.507]]}, "run_times": ["melt and quench of 2 cells with the learned potential PET-MAD, 64 runs (164 atoms): 2,804 to 8,060 s each on 4 vCPUs (AMD EPYC, Intel Xeon).", "r²SCAN relaxation, 128 runs (164 atoms): 140 to 1,223 s each on 16 vCPUs (AMD EPYC, Intel Xeon).", "HSE06 single point, 4 runs (164 atoms): 433 to 554 s each on 16 vCPUs (AMD EPYC)."]}